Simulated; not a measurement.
{"formula": "NbFeRuZn", "space_group": "I-4m2", "property": "altermagnetism and spin splitting", "method": {"name": "r²SCAN", "program": "dft", "known_error": "Its classing of a given order agreed with a second analysis for all 137 antiferromagnets in our tests, so it is as sure as the calculated order and structure."}, "notes": ["In the calculated order, spins are opposed in all of the Fe–Fe pairs at 4.28 Å and in none at 4.38 Å. The real crystal's pattern can be another.", "The remaining notes are on the crystal's structure and ground state.", "r²SCAN puts the magnetic metals Cr, Fe and Co too low in energy beside many of their compounds, so one that has been made can seem unstable, most of all where that element is among its competing phases.", "r²SCAN can give a metal moments that are too large, or that the real one lacks, and can choose the wrong order."], "values": {"is_altermagnet": false, "largest_spin_moment_within_a_sphere_μB": 2.7}, "structure": {"cell": {"a": 4.382, "c": 5.911}, "sites": [["Nb", "2a", 0, 0, 0], ["Fe", "2c", 0, 0.5, 0.25], ["Ru", "2d", 0, 0.5, 0.75], ["Zn", "2b", 0, 0, 0.5]], "relaxed_in": "r²SCAN", "starting_structure": "a calculated one from the Open Quantum Materials Database"}, "ground_state": {"method": "r²SCAN", "program": "dft", "energy_above_hull_meV_per_atom": 122, "magnetic_order": "antiferromagnetic"}, "notes_on_the_results": {"notes": ["It isn't an altermagnet, since a translation takes one spin's atoms to the other's, which makes the two spins' bands the same at every k-point. None of the orders that were searched is one.", "The remaining notes are on the crystal's structure and ground state.", "The crystal's relaxation began in space group F-43m with 4 atoms in the primitive cell, and didn't keep that symmetry."]}}